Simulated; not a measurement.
{"formula": "NbCo2Pt", "space_group": "P4/mmm", "property": "magnetic ground state among collinear orders", "method": {"name": "r²SCAN", "program": "dft", "known_error": "On metals of V to Ni other than oxides and halides in our tests, it told rightly whether a magnet has a net moment or is an antiferromagnet in 82 of 96, made strong magnets' net moments 14% too large on average, and gave moments to 13 of 22 that have no magnetic order. Its competing phases and elements may have used any of our builds. Put on one zero, their energies agreed within 0.13 meV per atom in nine of ten, but about one magnetic run in fifty ended in another state."}, "notes": ["The moments are spins alone, and a site's is that within a sphere whose radius is about 0.4 of its atom's shortest bond.", "The values with spin–orbit coupling rest on a further run, with no atom moved and the spins started along c. All the others leave it out.", "Moments that are too large can reverse the polarisation's sign, as they do in iron.", "r²SCAN puts the magnetic metals Cr, Fe and Co too low in energy beside many of their compounds, so one that has been made can seem unstable, most of all where that element is among its competing phases.", "In our tests r²SCAN made most magnetic metals' net moments too large, a few by over half. A weak moment can be several times too large, and even a large one may not be real."], "caution": "Some of these results are doubtful; see the notes after them.", "values": {"magnetic_order": "ferromagnetic", "kind_of_order_is_decided_in_this_method": true, "net_moment_μB_per_formula_unit": 0.95, "magnetisation_T": 0.21, "site_moments_μB": {"Nb": -0.35, "Co": 0.83}, "spin_polarisation_at_fermi_level_percent": -54, "with_spin_orbit": {"sizes_of_spin_moments_μB": {"Nb": 0.33, "Co": 0.82}, "net_spin_moment_μB_per_formula_unit": 0.96}, "without_it_on_the_same_k_points": {"sizes_of_spin_moments_μB": {"Nb": 0.34, "Co": 0.83}, "net_spin_moment_μB_per_formula_unit": 0.95}, "list_of_orders": [{"order": "parallel spins", "energy_meV_per_magnetic_atom": 0}, {"order": "spins opposed in half of the Co–Co pairs at 2.69 Å, none at 3.63 Å and half at 3.81 Å (no moment on Nb)", "energy_meV_per_magnetic_atom": 18.7}, {"order": "spins opposed in half of the Co–Co pairs at 2.69 Å, none at 3.63 Å and all at 3.81 Å (no moment on Nb and 1.2 μB on Co)", "energy_meV_per_magnetic_atom": 30}]}, "structure": {"cell": {"a": 3.809, "c": 3.633}, "sites": [["Nb", "1a", 0, 0, 0], ["Co", "2e", 0, 0.5, 0.5], ["Pt", "1c", 0.5, 0.5, 0]], "relaxed_in": "r²SCAN", "starting_structure": "a calculated one from the Alexandria database"}, "ground_state": {"method": "r²SCAN", "program": "dft", "energy_above_hull_meV_per_atom": 73}, "notes_on_the_results": {"notes": ["By their coarse meshes of k-points, the list's energies can be several meV off.", "The polarisation is averaged over about 0.1 eV, and is negative since it favours the minority spin.", "The opposed moments on Nb are too small to count in the order's name, and over 0.5 μB they would make it ferrimagnetic.", "This is the lowest state found from nine collinear starts. The list's distances and energies, per Co, are from rougher runs with fewer k-points, on the structure relaxed from parallel spins. With the two compared states relaxed and with the full k-points, the best other state of short period (spins opposed in half of the Co–Co pairs at 2.69 Å, none at 3.63 Å and all at 3.81 Å) lies 26 meV per Co higher. An order that turns over less often, as with two layers up and two down, or unevenly, as with one spin in four, lies closer to parallel spins, at +15.5 meV per Co with the full k-points, but isn't counted as the best other state. The list leaves out further states, from +48 up."]}}